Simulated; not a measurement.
{"formula": "Y2Co2B2C", "space_group": "C2/m", "property": "plasma frequency and Fermi velocity", "method": {"name": "r²SCAN", "program": "The DFT code and BoltzTraP2 26.3.1", "known_error": "In our tests on 28 metals, its plasma frequencies missed the measured ones by 13% in the median and were mostly too high, most of all in the magnets Fe and FeSn, at 1.7 and 2.6 times the measured."}, "notes": ["BoltzTraP2 interpolated the bands from 637 irreducible k-points. The sums over the Fermi surface are at 300 K, without spin–orbit coupling. The plasma frequency is Drude's, unscreened. All electrons are taken to have one mean free path λ, which isn't calculated. Correlations that make electrons heavier are left out.", "The remaining notes are on the crystal's structure and ground state.", "r²SCAN puts the magnetic metals Cr, Fe and Co too low in energy beside many of their compounds, so one that has been made can seem unstable, most of all where that element is among its competing phases."], "structure": {"cell": {"a": 10.093, "b": 3.541, "c": 6.314, "beta": 125.78}, "sites": [["Y", "4i", 0.438, 0, 0.6824], ["Co", "4i", 0.2033, 0, 0.0897], ["B", "4i", 0.1923, 0, 0.7597], ["C", "2a", 0, 0, 0]], "relaxed_in": "r²SCAN", "starting_structure": "a calculated one from the Alexandria database"}, "values": {"plasma_frequency_eV": 3.03, "rms_fermi_velocity_1e5_m_per_s": 3.43, "resistivity_times_mean_free_path_1e-16_ohm_m2": 19.4, "lowest_plasma_frequency_eV": 2.31, "highest_plasma_frequency_eV": 3.63, "resistivity_times_mean_free_path_along_best_axis_1e-16_ohm_m2": 13.8, "resistivity_times_mean_free_path_along_worst_axis_1e-16_ohm_m2": 33.4}, "ground_state": {"method": "r²SCAN", "program": "dft", "energy_above_hull_meV_per_atom": 76, "magnetic_order": "none"}, "notes_on_the_results": {"notes": ["The plasma frequency is 3.63 eV at 12° from the normal to the bc plane, 2.99 along b and 2.31 at 12° from c, with a root mean square of 3.03. On their own k-mesh, these sums have 0.39 states per eV and atom at the Fermi level.", "The resistivity times λ is 13.8 × 10⁻¹⁶ Ω m² at 10° from the normal to the bc plane, 19.1 along b and 33.4 at 10° from c, with a harmonic mean of 19.4."]}, "run_times": {"this_property": ["r²SCAN single point with band energies, 3 runs (7 atoms, 480 k-points): from 5 s (bands at 242 k-points) to 31 s (bands at 637 k-points) on 16 vCPUs, summing to 55 s.", "BoltzTraP2, band interpolation and Boltzmann transport, 2 runs (7 atoms, 4 bands): 5 s (242 irreducible k-points) and 6 s (637 irreducible k-points) on 4 vCPUs (AMD EPYC).", "Together these used 15 vCPU-minutes."]}}